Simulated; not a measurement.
{"formula": "Na2YGaI6", "space_group": "R3", "property": "electric field gradients and quadrupole couplings", "method": {"name": "r²SCAN+rVV10", "program": "dft", "known_error": "In our tests on 74 crystals, 83 quadrupole couplings of various elements lay typically 10% from the measured ones, and within 25% four times in five, though small ones can be far off."}, "notes": ["The gradients are for atoms at rest. Vzz is the tensor's principal value of largest size. A coupling is the size of eQVzz/h, for the isotope's tabulated quadrupole moment Q (Stone, IAEA, INDC(NDS)-0833, 2021). A site's number counts its element's sites in the structure's order.", "Spin–orbit coupling is left out, which can move the gradients at and beside I. In our tests it moved some heavy elements' by next to nothing, and Bi's in Bi₂Se₃ by over half.", "The remaining notes are on the crystal's structure and ground state.", "The gap of a halide in r²SCAN+rVV10 is typically 25 to 35% too narrow, by our tests."], "structure": {"cell": {"a": 7.831, "c": 21.648}, "sites": [["Na", "3a", 0, 0, 0], ["Na", "3a", 0, 0, 0.4904], ["Y", "3a", 0, 0, 0.6763], ["Ga", "3a", 0, 0, 0.1842], ["I", "9b", 0.0075, 0.695, 0.5904], ["I", "9b", 0.0059, 0.3519, 0.4199]], "relaxed_in": "r²SCAN+rVV10", "starting_structure": "a calculated one from the Alexandria database"}, "values": {"sites": {"Na1": {"Vzz_1e21_V_per_m2": 0.055, "asymmetry": 0.0, "isotope": "23Na", "quadrupole_coupling_size_MHz": 0.138, "highest_NQR_line_MHz": 0.069}, "Na2": {"Vzz_1e21_V_per_m2": 0.013, "asymmetry": 0.0, "isotope": "23Na", "quadrupole_coupling_size_MHz": 0.033, "highest_NQR_line_MHz": 0.017}, "Y": {"Vzz_1e21_V_per_m2": -0.163, "asymmetry": 0.0}, "Ga": {"Vzz_1e21_V_per_m2": 0.137, "asymmetry": 0.0, "isotope": "69Ga", "quadrupole_coupling_size_MHz": 0.567, "highest_NQR_line_MHz": 0.283}, "I1": {"Vzz_1e21_V_per_m2": 16.2, "asymmetry": 0.62, "Vzz_axis": "at 21° to its shortest bond (to Y)", "isotope": "127I", "quadrupole_coupling_size_MHz": 269, "highest_NQR_line_MHz": 75.7}, "I2": {"Vzz_1e21_V_per_m2": 16.0, "asymmetry": 0.65, "Vzz_axis": "towards a neighbouring Y", "isotope": "127I", "quadrupole_coupling_size_MHz": 267, "highest_NQR_line_MHz": 74.8}}}, "ground_state": {"method": "r²SCAN+rVV10", "program": "dft", "energy_above_hull_meV_per_atom": 54, "magnetic_order": "none"}, "notes_on_the_results": {"notes": ["By Löwdin's projections, I1's p orbital along the axis of Vzz holds 1.70 electrons, and the two across it 1.86 each on average; I2's p orbital along the axis of Vzz holds 1.72 electrons, and the two across it 1.86 each on average. These counts move charge from anions to cations, so they compare only between sites with like neighbours, and to about 0.03 electron. In our tests an imbalance of under 0.2 electron followed the gradient poorly."]}, "run_times": {"this_property": ["r²SCAN+rVV10 single point with electric field gradients (10 atoms, 100 k-points): 51 s on 4 vCPUs (Intel Xeon).", "r²SCAN+rVV10 single point (10 atoms, 100 k-points): 55 s on 4 vCPUs (Intel Xeon).", "Together these used 7.1 vCPU-minutes."]}}